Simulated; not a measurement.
{"formula": "La2MnScSe5", "space_group": "Cmc2_1", "property": "Bader charges", "method": {"name": "r²SCAN, with Bader's analysis of the density", "program": "our DFT code", "known_error": "In our tests on over 100 crystals, our DFT code's and VASP's mean charges of an element differed by 0.01 e in the median, and by about 0.3 e at most, in perchlorates, where our DFT code's match a calculation with all the electrons."}, "notes": ["Sites are numbered by element in the order of the structure's list, and are given only where an element's atoms differ by 0.05 e or more.", "A Bader charge is not an oxidation state: in a salt it's usually smaller, and in an alloy it also counts how the atoms share the space.", "Our own script averages the atoms' charges, and gives any maximum of the density on a bond between two like atoms of a non-metal or metalloid to those atoms.", "Electrons between the atoms, as in an electride, count as an atom's unless the density has a maximum there.", "The remaining notes are on the crystal's structure and ground state.", "Without a U, r²SCAN can turn an insulating sulfide or selenide with moments into a metal, as r²SCAN did GaV₄S₈ in our tests, though most such metals had no gap in HSE06 either.", "r²SCAN can give a metal moments that are too large, or that the real one lacks, and can choose the wrong order."], "structure": {"cell": {"a": 4.082, "b": 17.519, "c": 12.451}, "sites": [["La", "4a", 0, 0.1147, 0], ["La", "4a", 0, 0.1325, 0.3762], ["Mn", "4a", 0, 0.4443, 0.2381], ["Sc", "4a", 0, 0.2007, 0.6701], ["Se", "4a", 0, 0.0492, 0.6291], ["Se", "4a", 0, 0.2883, 0.0226], ["Se", "4a", 0, 0.3102, 0.3238], ["Se", "4a", 0, 0.3554, 0.6842], ["Se", "4a", 0, 0.4953, 0.9149]], "relaxed_in": "r²SCAN", "starting_structure": "a calculated one from the Alexandria database"}, "values": {"mean_charges_e": {"La": 1.78, "Mn": 1.03, "Sc": 1.72, "Se": -1.26}, "charges_of_unlike_sites_e": {"Se1": -1.17, "Se2": -1.3, "Se3": -1.33, "Se4": -1.31, "Se5": -1.21}, "mean_basin_volumes_Å3": {"La": 22.2, "Mn": 13.6, "Sc": 11.3, "Se": 30.7}}, "ground_state": {"method": "r²SCAN", "program": "our DFT code", "energy_above_hull_meV_per_atom": 51, "magnetic_order": "antiferromagnetic"}, "run_times": {"this_property": ["Our DFT code, r²SCAN single point with Bader charges (36 atoms, 96 k-points, spin-polarised): 8.8 min on 16 vCPUs (Intel Xeon)."]}}